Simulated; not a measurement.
{"formula": "Ba2HfSe2S2", "space_group": "I4/mmm", "property": "point defect", "of": {"defect": "Hf vacancy"}, "method": {"name": "HSE06 supercell at one k-point, with the atoms held where r²SCAN+rVV10 left them after a search in PBEsol, and corrected for its size", "program": "VASP 6.6.1, with our DFT code for the band gap and the permittivities, and pydefect 0.10.1 for the correction"}, "notes": ["Charges from +2 to −4 were calculated, in a supercell of 56 atoms whose images lie 9.9 Å apart. There, at one mean-value k-point, away from Γ, VASP relaxed 44 defect structures with PBEsol, and then, with r²SCAN+rVV10, the best at each charge that the defect held. A relaxation stops, often at its first step in the second functional, once it is predicted to gain under 4 meV more in the first or 8 meV in the second, and that gain is counted. One that runs out of steps may have up to 50 meV left. The size correction (after Kumagai and Oba) uses a static permittivity of 17 to 30 by axis.", "Only the nearest neighbours are listed, so longer bonds may be left out.", "The remaining notes are on the crystal's structure and ground state.", "With spin–orbit coupling a gap in r²SCAN+rVV10 is usually too narrow, so it needn't be nearer the real one than the gap without."], "caution": "Some of these results are doubtful; see the notes after them.", "structure": {"cell": {"a": 4.939, "c": 16.352}, "sites": [["Ba", "4e", 0, 0, 0.3611], ["Hf", "2a", 0, 0, 0], ["Se", "4e", 0, 0, 0.1644], ["S", "4c", 0, 0.5, 0]], "relaxed_in": "r²SCAN+rVV10", "starting_structure": "a calculated one from the Alexandria database"}, "values": {"host_band_gap_eV": 1.41, "stable_charges": [2, 0, -4], "further_charges_may_be_stable": true, "transition_levels": [{"charges": "+2/0", "above_valence_band_eV": 0.86, "below_conduction_band_eV": 0.55}, {"charges": "0/-4", "above_valence_band_eV": 1.31, "below_conduction_band_eV": 0.09}]}, "ground_state": {"method": "r²SCAN+rVV10", "program": "our DFT code", "energy_above_hull_meV_per_atom": 0, "magnetic_order": "none"}, "notes_on_the_results": {"notes": ["VASP then ran HSE06 on eight of the defect's structures and on the perfect cell, with the atoms held. Those are the states that were stable in r²SCAN or might become so, and the hybrid hasn't tested any other charge. The valence-band top is the perfect cell's highest level, moved by r²SCAN's step from its k-point to the true top, and the gap of 1.4 eV is HSE06's by our DFT code. These values leave out spin–orbit coupling, which narrows the ground state's gap by 0.11 eV.", "As the Fermi level rises through the gap, the defect's charge goes from +2 to 0, then −4. (+2/0) lies 0.86 eV above the valence-band top and 0.55 eV below the conduction-band bottom. It takes more than one electron at once (negative U), and there the charge +1 lies 0.27 eV higher. (0/−4) lies 1.31 eV above the valence-band top and 0.09 eV below the conduction-band bottom. It takes more than one electron at once (negative U), and there the charge −1 lies 0.64 eV higher, −2 lies 0.09 eV higher and −3 lies 0.28 eV higher.", "Counting from the valence-band top, the study from r²SCAN+rVV10's energies, in the same gap, has (+2/0) at 0.77 eV; (0/−4) at 1.23 eV.", "At a charge of −4, its 4 nearest S (at first 2.47 Å away) move by under 0.05 Å on average, and its 2 nearest Se (at first 2.69 Å away) move about 0.3 Å outwards. At a charge of 0, one S atom nearby moves 2.0 Å towards the site, and then has 1 S at 2.07 Å and 1 Se at 2.26 Å. At a charge of +2, one S atom nearby moves 1.5 Å, and then has 1 S at 2.06 Å and 1 Se at 2.23 Å, while one other S atom moves 1.4 Å towards the site, and 4 atoms have between them formed 1 S–S bond of 2.06 Å and 2 S–Se bonds of 2.23 Å.", "At a charge of −2 or above, the vacancy's holes can bond the anions around it in many ways. So further starting structures brought those anions together, or moved one towards the empty site. The most promising new structures, if any, were also relaxed in r²SCAN+rVV10, and count where it finds them clearly lower. A still lower one isn't ruled out. That near the conduction-band bottom, and at so high a charge, (0/−4) may not lie in the gap at all, given the error of the correction for the cell's size.", "The remaining notes are on the crystal's structure and ground state.", "At its size, the gap in r²SCAN+rVV10 is typically 20 to 40% too narrow, by our tests, and can be under half the real one."], "on_the_method": {"known_error": "This sort of defect wasn't checked systematically, but donors' levels deeper than 0.1 eV were 0.3 eV from measured ones on average, and anion vacancies' 0.5 eV."}}, "run_times": {"this_property": ["Our DFT code, r²SCAN single point, 2 runs (7 atoms): 9 s (75 k-points) and 11 s (243 k-points) on 4 vCPUs (AMD EPYC).", "Our DFT code, r²SCAN single point with band energies, 2 runs (7 atoms, 147 k-points): 10 s (bands at 7 k-points) and 16 s (bands at 65 k-points) on 4 vCPUs (AMD EPYC).", "Our DFT code, HSE06 single point with band energies (7 atoms, 72 k-points, bands at 1 k-point): 33 s on 16 vCPUs (AMD EPYC).", "Our DFT code, r²SCAN single point with band energies (7 atoms, 147 k-points, bands at 4 k-points): 15 s on 4 vCPUs (Intel Xeon).", "Our DFT code, r²SCAN DFPT Γ-point phonons, permittivity and Born charges with their ground state (7 atoms, 147 k-points, further k-points of its own for the field's response): 24 s on 16 vCPUs (AMD EPYC).", "pydefect, finite-size charge corrections, 53 runs: 2 to 5 s each on 4 vCPUs, summing to 2.2 min.", "Its runs, timed or not, include those on the perfect crystal, and the semilocal search for the defect's structures."]}}